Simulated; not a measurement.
{"formula": "Ca2Al(OH)6I·2H2O", "space_group": "P1", "property": "orbital make-up of the electronic states", "method": {"name": "r²SCAN+rVV10, with Löwdin's projections of the states", "program": "our DFT code", "known_error": "In our tests on 61 crystals, our DFT code and VASP agreed within 0.05 eV on a centre and 1 point on a share nine times in ten, but another choice of orbitals often changes a share by 10 to 60% of itself, and typically moves a centre by 0.1 eV, or by 0.3 for an early metal's d and 0.7 for a metal's p."}, "notes": ["Our DFT code projects the states on free atoms' orbitals, made orthogonal by Löwdin's method, and our own script averages over energy, so counts and shares are approximate.", "A shell's centre is the mean energy of the middle 80% of its filled states, over all its element's atoms, and its marks are the means around their 10% and 90% points. Its count includes its share of the bonds, so a formally empty shell has one too.", "What a shell has below the lowest energy that is counted, as in the 2s bands of N, O and F, is left out, so its count can be short.", "Energies are from the valence-band top, and states are counted down to −12 eV. A shell may have gaps between its marks, so its centre is a mean and needn't be a level. Weight in a distant band can pull a mark far out, and the centre too.", "The shares of the highest filled and the lowest empty state are means over any states that are degenerate with them. Those within 0.3 eV can differ, since a flatter band nearby can outweigh that state.", "The empty d shell of Ca is projected on for the shares, and not for the counts.", "The d shell of Ca is wide enough to take in part of the neighbours' states, so its weight in the filled states can be too high.", "These states are calculated without spin–orbit coupling, which would split I 5p.", "The remaining notes are on the crystal's structure and ground state.", "The gap in r²SCAN+rVV10 is typically 20 to 30% too narrow, by our tests.", "With spin–orbit coupling a gap in r²SCAN+rVV10 is usually too narrow, so it needn't be nearer the real one than the gap without."], "caution": "Some of these results are doubtful; see the notes after them.", "values": {"filled_shells": {"Al 3p": {"electrons_per_atom": 0.7, "centre_eV": -4.13, "lower_mark_eV": -5.9, "upper_mark_eV": -1.7}, "O 2p": {"electrons_per_atom": 5.1, "centre_eV": -2.68, "lower_mark_eV": -6.4, "upper_mark_eV": -0.6}, "H 1s": {"electrons_per_atom": 0.4, "centre_eV": -5.95, "lower_mark_eV": -7.7, "upper_mark_eV": -3.1}, "I 5p": {"electrons_per_atom": 5.6, "centre_eV": -0.24, "lower_mark_eV": -1.0, "upper_mark_eV": -0.1}}, "shares_within_0.3_eV_of_the_valence_band_top_percent": {"I 5p": 81, "O 2p": 17, "H 1s": 1, "the rest": 1}, "shares_within_0.3_eV_of_the_conduction_band_bottom_percent": {"H 1s": 43, "O 2p": 6, "I 5p": 1, "Ca 3d": 1, "Al 3p": 1, "the rest": 49}, "shares_of_the_highest_filled_state_percent": {"I 5p": 84, "O 2p": 14, "H 1s": 1, "the rest": 1}, "shares_of_the_lowest_empty_state_percent": {"H 1s": 42, "O 2p": 4, "Ca 3d": 1, "I 5p": 1, "the rest": 52}}, "structure": {"cell": {"a": 5.705, "b": 5.743, "c": 9.412, "alpha": 91.83, "beta": 108.19, "gamma": 119.62}, "sites": [["Ca", "1a", 0, 0, 0], ["Ca", "1a", 0.2441, 0.6163, 0.8712], ["Al", "1a", 0.6215, 0.3076, 0.9358], ["O", "1a", 0.0125, 0.411, 0.0497], ["O", "1a", 0.0479, 0.5225, 0.5943], ["O", "1a", 0.1728, 0.1099, 0.2769], ["O", "1a", 0.2303, 0.2033, 0.8214], ["O", "1a", 0.4556, 0.0473, 0.0512], ["O", "1a", 0.5958, 0.011, 0.8207], ["O", "1a", 0.6483, 0.6046, 0.0507], ["O", "1a", 0.7885, 0.5673, 0.8206], ["H", "1a", 0.113, 0.5267, 0.1515], ["H", "1a", 0.2674, 1.0214, 0.334], ["H", "1a", 0.1336, 0.0899, 0.7193], ["H", "1a", 0.1793, 0.6085, 0.5407], ["H", "1a", 0.294, 0.3018, 0.3314], ["H", "1a", 0.5763, 0.062, 0.1531], ["H", "1a", 0.6021, 0.0175, 0.7197], ["H", "1a", 0.6575, 0.6096, 0.1546], ["H", "1a", 0.6782, 0.5518, 0.716], ["H", "1a", 0.9127, 0.3337, 0.5356], ["I", "1a", 0.5826, 0.8165, 0.4354]], "relaxed_in": "r²SCAN+rVV10", "starting_structure": "a calculated one from the Materials Project"}, "ground_state": {"method": "r²SCAN+rVV10", "program": "our DFT code", "energy_above_hull_meV_per_atom": 0, "magnetic_order": "none"}, "notes_on_the_results": {"notes": ["The rest of the states lies in shells that aren't named, such as most elements' outer s, or in no orbital, as between the atoms. At the conduction-band bottom it is so large that the named shells are a poor description. Most metals' empty p shells aren't projected on, so their neighbours' counts and shares take in part of that weight."]}, "run_times": {"this_property": ["Our DFT code, r²SCAN+rVV10 single point with density of states, 2 runs (22 atoms, 90 k-points, 1,008-point k-mesh for the density of states): 1.9 to 2.3 min each on 16 vCPUs (Intel Xeon).", "Of these, the runs added for the analysis of the shells (methods run: r²SCAN+rVV10) used 31 vCPU-minutes.", "Of these, the runs added for the analysis of the band edges (methods run: r²SCAN+rVV10) used 37 vCPU-minutes.", "A calculation may also rest on runs that weren't added for it."]}}